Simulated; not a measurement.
{"formula": "ZrCoNi", "space_group": "Imma", "property": "magnetic ground state among collinear orders", "method": {"name": "r²SCAN", "program": "dft", "known_error": "On metals of V to Ni other than oxides and halides in our tests, it told rightly whether a magnet has a net moment or is an antiferromagnet in 82 of 96, made strong magnets' net moments 14% too large on average, and gave moments to 13 of 22 that have no magnetic order. Its competing phases and elements may have used any of our builds. Put on one zero, their energies agreed within 0.13 meV per atom in nine of ten, but about one magnetic run in fifty ended in another state."}, "notes": ["The moments are spins alone, and a site's is that within a sphere whose radius is about 0.4 of its atom's shortest bond.", "r²SCAN puts the magnetic metals Cr, Fe and Co too low in energy beside many of their compounds, so one that has been made can seem unstable, most of all where that element is among its competing phases.", "Plain r²SCAN's moments in the antiferromagnetic metals that we tested were about right where the measured ones are large, but 1 to 2 μB too high where those are about 2 μB or less. Plain r²SCAN also gives moments, small or large, to many metals that have no magnetic order."], "caution": "Some of these results are doubtful; see the notes after them.", "values": {"magnetic_order": "antiferromagnetic", "kind_of_order_is_decided_in_this_method": true, "net_moment_μB_per_formula_unit": 0.0, "site_moments_μB": {"Zr": [0.07, -0.07], "Co": [1.41, -1.41], "Ni": [0.07, -0.07, 0.0]}, "list_of_orders": [{"order": "the ground state's order (spins opposed in none of the Co–Co pairs at 2.39 Å, half at 4.30 Å and all at 7.06 Å)", "energy_meV_per_magnetic_atom": -16.9}, {"order": "spins opposed in none of the Co–Co pairs at 2.39 Å, half at 4.30 Å and none at 7.06 Å", "energy_meV_per_magnetic_atom": -15.8}, {"order": "parallel spins", "energy_meV_per_magnetic_atom": 0}, {"order": "spins opposed in none of the Co–Co pairs at 2.39 Å, all at 4.30 Å and none at 7.06 Å", "energy_meV_per_magnetic_atom": 2.5}, {"order": "spins opposed in all of the Co–Co pairs at 2.39 Å, none at 4.30 Å and none at 7.06 Å (1.0 μB on Co)", "energy_meV_per_magnetic_atom": 97}]}, "structure": {"cell": {"a": 4.911, "b": 4.805, "c": 7.03}, "sites": [["Zr", "4e", 0, 0.25, 0.6282], ["Co", "4a", 0, 0, 0], ["Ni", "4c", 0.25, 0.25, 0.25]], "relaxed_in": "r²SCAN", "starting_structure": "a calculated one from the Materials Project"}, "ground_state": {"method": "r²SCAN", "program": "dft", "energy_above_hull_meV_per_atom": 61}, "notes_on_the_results": {"notes": ["By their coarse meshes of k-points, the list's energies can be several meV off.", "Spins are parallel out to 2.40 Å, and opposed in half of the Co–Co pairs at 4.29 Å and in none at 4.80 Å. The spins form alternating (101) layers, 4.0 Å apart.", "This is the lowest state found from 11 collinear starts. The list's distances and energies, per Co, are from rougher runs with fewer k-points, on the structure relaxed from parallel spins. With the two compared states relaxed and with the full k-points, this state lies 18.3 meV per Co below parallel spins. The list leaves out further states, from +62 up.", "In its magnetic order, a distortion strains the crystal by up to 0.2% and shifts atoms by up to 0.02 Å, which is averaged out in the structure that is given."]}}